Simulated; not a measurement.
{"material": "amorphous Ti₀.₈Y₀.₂O₁.₉ on InGaP₂", "family": "amorphous insulators on silicon, germanium and other cubic channels", "design": {"channel": "InGaP2", "host": "Ti", "guest": "Y", "share": 0.2, "nitrogen": 0}, "what": "one periodic stack of amorphous Ti₀.₈Y₀.₂O₁.₉ and InGaP₂(001), with two interfaces", "formula": "Ga24In24Ti40Y10O107P40", "method": "A stack is periodic, with two abrupt interfaces on InGaP₂(001), and has no native oxide, interlayer, hydrogen or fixed charge. Both of the channel's faces end in Ga and In. The insulator has just enough extra anions to take the electrons of the faces' cut bonds. The channel is an unstrained, ordered cell of eight atoms, and not a random alloy. The insulator was melted and quenched between the faces by the learned potential PET-MAD, with every mass set to 25 u, under restraints that keep the channel whole, its back bonds free of anions, the anions apart and the film unpolarised. Then r²SCAN relaxed it for up to about eight steps at one k-point, with the channel's inner planes held, and lined up the two sides by the potentials at their atoms. The insulator's edges are medians over 6 cells of the glass alone, which PET-MAD quenched and r²SCAN relaxed. They are from PBE0 with 1/ε∞ of exact exchange, in one snapshot of PET-MAD's zero-point and 300 K vibrations. The channel's edges are HSE06's at r²SCAN's lattice, with the valence edge raised as spin–orbit coupling raises r²SCAN's. The code is our DFT code, but for the channel's lattice and spin–orbit shift and the glass's ε∞, which are VASP's.", "check_against_measurements": {"summary": "This method failed its check, against internal photoemission from one group on 12 channels and photoemission from seven groups on silicon. Between channels, a change in the insulator's conduction edge over the channel's valence edge was 0.68 eV off (root mean square), where 0.5 was allowed and predicting no change gives 0.70. A change of insulator was 0.69 eV off for electrons, against 0.64, and 0.87 for holes, against 0.92. Without silica, both were about twice as far off as predicting no change. Against internal photoemission, the conduction edges of insulators other than silica lay 0.5 eV too low on silicon, on average, and 0.5 eV too high on germanium. Barriers for holes were 0.7 eV too high on average, and Al₂O₃'s and HfO₂'s on silicon 0.9 to 2.3 eV too high. Nine of the alloy channels weren't compared, SiGe among them. The channel's gap, which the barrier for electrons subtracts, is unchecked, as are the density, the permittivity and the bonds.", "properties": {}}, "caveats": ["The potential feels no long-range field, and it sets where the ions near the interface end up, and so the interface's dipole. Melting eight pairs again in r²SCAN moved their mean barriers by up to 0.7 eV, and the standard errors leave that out.", "A stack has a gap if r²SCAN gives it over 0.3 eV at its one k-point. The others are averaged in, and the mean is unsound if they are the majority.", "By our own rule, a cell is partly crystallised if its cations' strongest Bragg peak is over half a perfect crystal's. Glassy ones have 0.15 to 0.4 of it, and some lie between.", "The hybrid's gaps of these glasses can miss those of real films by about 2 eV either way. Silica's is 9.9 eV against a measured 8.9 (Afanas'ev and Stesmans, 2000)."], "this_stack": {"electron_barrier_ev": 1.104, "hole_barrier_ev": 2.081, "r2scan_gap_at_one_k_point_ev": 2.092}, "mean_of_all_stacks": {"electron_barrier_ev": 0.818, "hole_barrier_ev": 2.365, "percent_with_a_gap": 100.0}, "partly_crystallised": false, "strongest_bragg_peak_of_the_cations": 0.156, "mean_atom_of_the_channel_faces": {"bonds_to_insulator_anions": 2.125, "bonds_to_insulator_cations": 0.188, "bonds_along_the_face": 0.0, "share_with_under_four_bonds": 0.062}, "largest_force_left_ev_angstrom": 0.098, "quench_ps": 14.1, "structure_from_learned_potential": {"lattice_angstrom": [[11.355, 0.0, 0.0], [0.0, 11.355, 0.0], [0.0, 0.0, 33.158]], "sites_fractional": [["Ga", 0.0128, 0.975, 0.4269], ["In", 0.2719, 0.2684, 0.4286], ["Ga", 0.0104, 0.5095, 0.4247], ["In", 0.238, 0.7159, 0.4443], ["Ga", 0.5143, 0.019, 0.4263], ["In", 0.7474, 0.2195, 0.4269], ["Ga", 0.5135, 0.4891, 0.4201], ["In", 0.7744, 0.7744, 0.428], ["P", 0.1221, 0.3747, 0.3862], ["P", 0.3913, 0.1343, 0.3835], ["P", 0.1302, 0.8518, 0.3868], ["P", 0.3867, 0.6287, 0.3895], ["P", 0.6255, 0.359, 0.3816], ["P", 0.8984, 0.1141, 0.3869], ["P", 0.6155, 0.8763, 0.387], ["P", 0.89, 0.6353, 0.3842], ["Ga", 0.0028, 0.2502, 0.3436], ["In", 0.25, 0.9977, 0.345], ["Ga", 0.0054, 0.7534, 0.3416], ["In", 0.2552, 0.5051, 0.3434], ["Ga", 0.5006, 0.2509, 0.3397], ["In", 0.7515, 0.0006, 0.3427], ["Ga", 0.4988, 0.7518, 0.3438], ["In", 0.7547, 0.5028, 0.3434], ["P", 0.1144, 0.125, 0.2996], ["P", 0.3856, 0.375, 0.2996], ["P", 0.1144, 0.625, 0.2996], ["P", 0.3856, 0.875, 0.2996], ["P", 0.6144, 0.125, 0.2996], ["P", 0.8856, 0.375, 0.2996], ["P", 0.6144, 0.625, 0.2996], ["P", 0.8856, 0.875, 0.2996], ["Ga", 0.0, 0.0, 0.2568], ["In", 0.25, 0.25, 0.2568], ["Ga", 0.0, 0.5, 0.2568], ["In", 0.25, 0.75, 0.2568], ["Ga", 0.5, 0.0, 0.2568], ["In", 0.75, 0.25, 0.2568], ["Ga", 0.5, 0.5, 0.2568], ["In", 0.75, 0.75, 0.2568], ["P", 0.1144, 0.375, 0.214], ["P", 0.3856, 0.125, 0.214], ["P", 0.1144, 0.875, 0.214], ["P", 0.3856, 0.625, 0.214], ["P", 0.6144, 0.375, 0.214], ["P", 0.8856, 0.125, 0.214], ["P", 0.6144, 0.875, 0.214], ["P", 0.8856, 0.625, 0.214], ["Ga", 0.0, 0.25, 0.1712], ["In", 0.25, 0.0, 0.1712], ["Ga", 0.0, 0.75, 0.1712], ["In", 0.25, 0.5, 0.1712], ["Ga", 0.5, 0.25, 0.1712], ["In", 0.75, 0.0, 0.1712], ["Ga", 0.5, 0.75, 0.1712], ["In", 0.75, 0.5, 0.1712], ["P", 0.1144, 0.125, 0.1284], ["P", 0.3856, 0.375, 0.1284], ["P", 0.1144, 0.625, 0.1284], ["P", 0.3856, 0.875, 0.1284], ["P", 0.6144, 0.125, 0.1284], ["P", 0.8856, 0.375, 0.1284], ["P", 0.6144, 0.625, 0.1284], ["P", 0.8856, 0.875, 0.1284], ["Ga", 0.9925, 0.0117, 0.0844], ["In", 0.2482, 0.2497, 0.0853], ["Ga", 0.0001, 0.4977, 0.0851], ["In", 0.2471, 0.7508, 0.0867], ["Ga", 0.5008, 0.0036, 0.0861], ["In", 0.7501, 0.2495, 0.0832], ["Ga", 0.5004, 0.499, 0.0878], ["In", 0.7483, 0.7525, 0.0855], ["P", 0.1196, 0.3778, 0.0419], ["P", 0.382, 0.1218, 0.0413], ["P", 0.1184, 0.8848, 0.0443], ["P", 0.3803, 0.616, 0.0474], ["P", 0.6144, 0.3889, 0.0415], ["P", 0.8735, 0.122, 0.0378], ["P", 0.6182, 0.8878, 0.0432], ["P", 0.8776, 0.6169, 0.0417], ["Ga", 0.9911, 0.2633, 0.0003], ["In", 0.2795, 0.9671, 0.9977], ["Ga", 0.9738, 0.7754, 0.0125], ["In", 0.2531, 0.5028, 0.9974], ["Ga", 0.4812, 0.274, 0.0054], ["In", 0.7535, 0.9658, 0.9856], ["Ga", 0.4926, 0.7518, 0.0127], ["In", 0.7121, 0.5412, 0.9936], ["O", 0.3479, 0.075, 0.7866], ["Ti", 0.8759, 0.7459, 0.5884], ["O", 0.2125, 0.64, 0.6954], ["O", 0.8655, 0.0134, 0.5268], ["Ti", 0.6686, 0.3538, 0.7336], ["Ti", 0.2853, 0.4139, 0.8005], ["O", 0.571, 0.6987, 0.551], ["O", 0.8752, 0.5924, 0.5773], ["O", 0.2221, 0.5052, 0.7567], ["O", 0.8829, 0.5155, 0.6648], ["O", 0.4503, 0.391, 0.6095], ["Y", 0.1744, 0.8458, 0.8174], ["O", 0.715, 0.1739, 0.5614], ["O", 0.9199, 0.1592, 0.6849], ["O", 0.1971, 0.6445, 0.9632], ["Ti", 0.5543, 0.4684, 0.641], ["O", 0.5733, 0.9072, 0.6128], ["Ti", 0.4084, 0.2759, 0.9277], ["Ti", 0.2553, 0.0092, 0.4831], ["Ti", 0.6986, 0.9993, 0.8862], ["O", 0.7281, 0.2878, 0.4871], ["Ti", 0.2726, 0.4082, 0.7078], ["O", 0.6026, 0.2083, 0.7362], ["O", 0.8195, 0.3097, 0.7506], ["Y", 0.3872, 0.5939, 0.5677], ["O", 0.9384, 0.4541, 0.8162], ["Ti", 0.2773, 0.7483, 0.9334], ["O", 0.9899, 0.6684, 0.7243], ["O", 0.3142, 0.5324, 0.8378], ["O", 0.8341, 0.0872, 0.8637], ["Ti", 0.5714, 0.7558, 0.9237], ["Ti", 0.5991, 0.0499, 0.728], ["O", 0.2778, 0.593, 0.6251], ["O", 0.5166, 0.5002, 0.5201], ["O", 0.2763, 0.2909, 0.7437], ["O", 0.6422, 0.5424, 0.4538], ["Ti", 0.9215, 0.142, 0.9145], ["Ti", 0.9151, 0.1753, 0.7423], ["O", 0.1574, 0.9002, 0.592], ["O", 0.9274, 0.161, 0.7994], ["O", 0.7879, 0.0757, 0.9363], ["O", 0.293, 0.1644, 0.9196], ["O", 0.7913, 0.0462, 0.6235], ["O", 0.0496, 0.0578, 0.8858], ["Ti", 0.1248, 0.5492, 0.6405], ["O", 0.2132, 0.2804, 0.8195], ["O", 0.8899, 0.3228, 0.5993], ["O", 0.2657, 0.236, 0.5819], ["O", 0.1725, 0.7994, 0.751], ["Ti", 0.6161, 0.6462, 0.745], ["O", 0.7107, 0.7713, 0.4868], ["Ti", 0.544, 0.8547, 0.562], ["O", 0.4084, 0.3965, 0.4505], ["O", 0.7944, 0.7423, 0.6394], ["O", 0.6843, 0.4712, 0.6103], ["O", 0.3304, 0.0634, 0.6204], ["O", 0.0242, 0.6931, 0.6431], ["O", 0.3582, 0.7806, 0.8135], ["Y", 0.4656, 0.9571, 0.8245], ["Ti", 0.8524, 0.8674, 0.5138], ["O", 0.337, 0.8185, 0.6637], ["O", 0.0716, 0.3815, 0.5166], ["Y", 0.7802, 0.872, 0.7825], ["O", 0.7517, 0.475, 0.9389], ["Ti", 0.3637, 0.6465, 0.6725], ["Y", 0.1278, 0.8272, 0.6826], ["O", 0.6288, 0.4931, 0.7596], ["Ti", 0.2315, 0.8303, 0.5492], ["O", 0.7617, 0.825, 0.5633], ["O", 0.2152, 0.9209, 0.9402], ["O", 0.1375, 0.411, 0.6765], ["O", 0.4602, 0.0166, 0.7038], ["O", 0.9042, 0.8845, 0.4565], ["O", 0.3142, 0.2651, 0.6661], ["O", 0.0792, 0.1724, 0.741], ["O", 0.5835, 0.0055, 0.5426], ["O", 0.7435, 0.7009, 0.7152], ["O", 0.0182, 0.164, 0.9573], ["Ti", 0.3868, 0.238, 0.6194], ["Ti", 0.8444, 0.4627, 0.6116], ["Ti", 0.4263, 0.3769, 0.5065], ["O", 0.5952, 0.6776, 0.9768], ["Ti", 0.633, 0.1574, 0.5132], ["O", 0.7161, 0.8795, 0.8466], ["O", 0.8565, 0.5368, 0.5034], ["O", 0.5257, 0.2119, 0.9562], ["O", 0.1018, 0.5949, 0.4613], ["Ti", 0.8428, 0.0125, 0.6785], ["O", 0.0674, 0.1054, 0.6201], ["O", 0.54, 0.5906, 0.8428], ["O", 0.455, 0.3613, 0.8857], ["O", 0.4141, 0.6731, 0.9183], ["O", 0.3862, 0.8261, 0.9784], ["O", 0.0914, 0.1515, 0.5453], ["O", 0.303, 0.4244, 0.5361], ["Ti", 0.8878, 0.6655, 0.68], ["Y", 0.9141, 0.1454, 0.5765], ["O", 0.2343, 0.7415, 0.8794], ["O", 0.6593, 0.3578, 0.8353], ["O", 0.8253, 0.0363, 0.7402], ["O", 0.3948, 0.9855, 0.4607], ["O", 0.9709, 0.7816, 0.5418], ["O", 0.8975, 0.2968, 0.8952], ["O", 0.2064, 0.0088, 0.6883], ["O", 0.5057, 0.2395, 0.5219], ["Ti", 0.1264, 0.6482, 0.7526], ["O", 0.4381, 0.3768, 0.7961], ["Ti", 0.3489, 0.9793, 0.6673], ["O", 0.9602, 0.4015, 0.9719], ["O", 0.1311, 0.0586, 0.452], ["O", 0.2718, 0.0059, 0.5379], ["Ti", 0.1888, 0.0691, 0.5849], ["O", 0.6077, 0.9782, 0.7757], ["O", 0.6844, 0.956, 0.6898], ["O", 0.9441, 0.8965, 0.6821], ["O", 0.3644, 0.3674, 0.9744], ["O", 0.5017, 0.697, 0.7098], ["O", 0.6887, 0.6816, 0.9001], ["O", 0.6291, 0.0963, 0.4571], ["O", 0.6251, 0.7449, 0.7872], ["O", 0.2117, 0.8462, 0.4894], ["O", 0.5163, 0.799, 0.869], ["O", 0.884, 0.8448, 0.9772], ["Ti", 0.7741, 0.4466, 0.474], ["Y", 0.0421, 0.5668, 0.5304], ["Ti", 0.6627, 0.711, 0.846], ["Ti", 0.897, 0.441, 0.9241], ["O", 0.9527, 0.8949, 0.8156], ["O", 0.2901, 0.973, 0.8619], ["Ti", 0.9795, 0.041, 0.8318], ["O", 0.2739, 0.2252, 0.4891], ["O", 0.4037, 0.4895, 0.6889], ["O", 0.211, 0.6701, 0.5466], ["Ti", 0.2207, 0.1609, 0.7812], ["Ti", 0.1825, 0.2858, 0.5314], ["O", 0.6403, 0.9021, 0.9335], ["Ti", 0.9522, 0.5929, 0.8369], ["Y", 0.1218, 0.191, 0.676], ["O", 0.638, 0.4, 0.6835], ["O", 0.0804, 0.663, 0.8075], ["Y", 0.6197, 0.785, 0.6626], ["O", 0.5414, 0.1614, 0.6222], ["O", 0.8784, 0.4103, 0.4352], ["O", 0.506, 0.6284, 0.6337], ["Y", 0.8338, 0.303, 0.8286], ["O", 0.5715, 0.063, 0.8689], ["O", 0.072, 0.4933, 0.5963], ["O", 0.8126, 0.6716, 0.8255], ["Ti", 0.212, 0.0385, 0.9008], ["Ti", 0.5828, 0.6547, 0.4959], ["O", 0.9592, 0.5582, 0.8911], ["Ti", 0.5225, 0.4261, 0.8398], ["O", 0.4508, 0.7018, 0.4778], ["Ti", 0.6433, 0.0686, 0.598], ["Ti", 0.3804, 0.6784, 0.8546], ["O", 0.3869, 0.8116, 0.566], ["O", 0.1273, 0.0417, 0.8087]]}, "structure_after_r2scan": {"lattice_angstrom": [[11.355, 0.0, 0.0], [0.0, 11.355, 0.0], [0.0, 0.0, 33.158]], "sites_fractional": [["Ga", 0.008, 0.9748, 0.4267], ["In", 0.2649, 0.2662, 0.4283], ["Ga", 0.0046, 0.5089, 0.4254], ["In", 0.2426, 0.7062, 0.4455], ["Ga", 0.5117, 0.0204, 0.4265], ["In", 0.7461, 0.2214, 0.4286], ["Ga", 0.509, 0.4856, 0.419], ["In", 0.7665, 0.7712, 0.4274], ["P", 0.1168, 0.3744, 0.3861], ["P", 0.3883, 0.1346, 0.3836], ["P", 0.1283, 0.8482, 0.3881], ["P", 0.3859, 0.6272, 0.388], ["P", 0.6243, 0.356, 0.3817], ["P", 0.8958, 0.1158, 0.3873], ["P", 0.6115, 0.8767, 0.3863], ["P", 0.8876, 0.6354, 0.3842], ["Ga", 0.0008, 0.2493, 0.3433], ["In", 0.2475, 0.9947, 0.3457], ["Ga", 0.0049, 0.7531, 0.3418], ["In", 0.2528, 0.5027, 0.3433], ["Ga", 0.4991, 0.2494, 0.3396], ["In", 0.7506, 0.0002, 0.3432], ["Ga", 0.4978, 0.7507, 0.3431], ["In", 0.7532, 0.5012, 0.3436], ["P", 0.1144, 0.125, 0.2996], ["P", 0.3856, 0.375, 0.2996], ["P", 0.1144, 0.625, 0.2996], ["P", 0.3856, 0.875, 0.2996], ["P", 0.6144, 0.125, 0.2996], ["P", 0.8856, 0.375, 0.2996], ["P", 0.6144, 0.625, 0.2996], ["P", 0.8856, 0.875, 0.2996], ["Ga", 0.0, 0.0, 0.2568], ["In", 0.25, 0.25, 0.2568], ["Ga", 0.0, 0.5, 0.2568], ["In", 0.25, 0.75, 0.2568], ["Ga", 0.5, 0.0, 0.2568], ["In", 0.75, 0.25, 0.2568], ["Ga", 0.5, 0.5, 0.2568], ["In", 0.75, 0.75, 0.2568], ["P", 0.1144, 0.375, 0.214], ["P", 0.3856, 0.125, 0.214], ["P", 0.1144, 0.875, 0.214], ["P", 0.3856, 0.625, 0.214], ["P", 0.6144, 0.375, 0.214], ["P", 0.8856, 0.125, 0.214], ["P", 0.6144, 0.875, 0.214], ["P", 0.8856, 0.625, 0.214], ["Ga", 0.0, 0.25, 0.1712], ["In", 0.25, 0.0, 0.1712], ["Ga", 0.0, 0.75, 0.1712], ["In", 0.25, 0.5, 0.1712], ["Ga", 0.5, 0.25, 0.1712], ["In", 0.75, 0.0, 0.1712], ["Ga", 0.5, 0.75, 0.1712], ["In", 0.75, 0.5, 0.1712], ["P", 0.1144, 0.125, 0.1284], ["P", 0.3856, 0.375, 0.1284], ["P", 0.1144, 0.625, 0.1284], ["P", 0.3856, 0.875, 0.1284], ["P", 0.6144, 0.125, 0.1284], ["P", 0.8856, 0.375, 0.1284], ["P", 0.6144, 0.625, 0.1284], ["P", 0.8856, 0.875, 0.1284], ["Ga", 0.9933, 0.0102, 0.0842], ["In", 0.2484, 0.2493, 0.0854], ["Ga", 0.9997, 0.4975, 0.0849], ["In", 0.2463, 0.7514, 0.0866], ["Ga", 0.5009, 0.0028, 0.0862], ["In", 0.7509, 0.2487, 0.0833], ["Ga", 0.5006, 0.499, 0.0879], ["In", 0.7486, 0.7523, 0.0852], ["P", 0.1185, 0.3767, 0.0417], ["P", 0.3816, 0.1197, 0.0414], ["P", 0.1175, 0.884, 0.0433], ["P", 0.381, 0.6167, 0.0472], ["P", 0.6158, 0.3894, 0.0418], ["P", 0.8734, 0.1204, 0.0371], ["P", 0.6185, 0.8883, 0.0426], ["P", 0.877, 0.616, 0.0408], ["Ga", 0.9906, 0.2616, 0.0002], ["In", 0.2782, 0.9673, 0.997], ["Ga", 0.971, 0.7755, 0.0116], ["In", 0.2547, 0.5004, 0.9983], ["Ga", 0.4839, 0.2709, 0.0069], ["In", 0.7546, 0.9672, 0.9851], ["Ga", 0.4925, 0.7526, 0.0121], ["In", 0.7103, 0.541, 0.9932], ["O", 0.3551, 0.0741, 0.7844], ["Ti", 0.847, 0.7524, 0.5857], ["O", 0.2087, 0.6319, 0.6971], ["O", 0.8333, 0.0245, 0.5242], ["Ti", 0.6624, 0.3502, 0.7328], ["Ti", 0.2881, 0.4072, 0.8015], ["O", 0.5547, 0.6964, 0.5488], ["O", 0.8638, 0.5994, 0.5755], ["O", 0.2144, 0.4985, 0.7587], ["O", 0.8737, 0.5203, 0.6653], ["O", 0.4481, 0.3887, 0.61], ["Y", 0.1741, 0.8396, 0.8196], ["O", 0.7015, 0.1802, 0.564], ["O", 0.9179, 0.1586, 0.6849], ["O", 0.2003, 0.6399, 0.9623], ["Ti", 0.5572, 0.4677, 0.6395], ["O", 0.5643, 0.9078, 0.6143], ["Ti", 0.4107, 0.2732, 0.9301], ["Ti", 0.2488, 0.9973, 0.4812], ["Ti", 0.7028, 0.9999, 0.8849], ["O", 0.7251, 0.2898, 0.4887], ["Ti", 0.2674, 0.407, 0.7095], ["O", 0.5883, 0.207, 0.733], ["O", 0.8095, 0.3, 0.7509], ["Y", 0.3787, 0.5935, 0.5678], ["O", 0.9294, 0.4504, 0.817], ["Ti", 0.2789, 0.7464, 0.9339], ["O", 0.9845, 0.6683, 0.7264], ["O", 0.317, 0.5299, 0.838], ["O", 0.8363, 0.09, 0.8606], ["Ti", 0.5738, 0.7576, 0.9237], ["Ti", 0.5802, 0.0486, 0.7278], ["O", 0.2713, 0.5856, 0.6258], ["O", 0.5053, 0.4993, 0.5185], ["O", 0.2853, 0.293, 0.7465], ["O", 0.6339, 0.5447, 0.4534], ["Ti", 0.9265, 0.1409, 0.9137], ["Ti", 0.9201, 0.1746, 0.7427], ["O", 0.1477, 0.9044, 0.5889], ["O", 0.9439, 0.1705, 0.7993], ["O", 0.7945, 0.0721, 0.9344], ["O", 0.2961, 0.1596, 0.9222], ["O", 0.7826, 0.0455, 0.6244], ["O", 0.0535, 0.0583, 0.884], ["Ti", 0.1196, 0.547, 0.6428], ["O", 0.2179, 0.2733, 0.8203], ["O", 0.8838, 0.3247, 0.599], ["O", 0.2522, 0.2399, 0.5834], ["O", 0.1715, 0.7895, 0.7538], ["Ti", 0.6123, 0.6456, 0.7454], ["O", 0.6914, 0.7749, 0.4849], ["Ti", 0.5422, 0.8571, 0.563], ["O", 0.4015, 0.397, 0.4494], ["O", 0.7872, 0.7484, 0.6392], ["O", 0.6852, 0.4747, 0.6085], ["O", 0.3178, 0.0641, 0.6191], ["O", 0.0251, 0.6906, 0.6478], ["O", 0.3579, 0.7786, 0.814], ["Y", 0.4665, 0.9562, 0.8248], ["Ti", 0.8275, 0.877, 0.5112], ["O", 0.3219, 0.8107, 0.662], ["O", 0.0589, 0.3898, 0.5189], ["Y", 0.7791, 0.872, 0.782], ["O", 0.7434, 0.4703, 0.9383], ["Ti", 0.3591, 0.6408, 0.6735], ["Y", 0.1224, 0.8216, 0.6883], ["O", 0.627, 0.4916, 0.7584], ["Ti", 0.2291, 0.8326, 0.549], ["O", 0.7299, 0.8295, 0.5611], ["O", 0.2135, 0.9184, 0.9395], ["O", 0.1316, 0.4072, 0.6773], ["O", 0.4529, 0.9932, 0.7007], ["O", 0.8932, 0.8877, 0.4563], ["O", 0.3078, 0.2637, 0.6673], ["O", 0.0854, 0.1751, 0.7387], ["O", 0.5726, 0.009, 0.5443], ["O", 0.737, 0.7052, 0.7154], ["O", 0.0212, 0.1654, 0.9562], ["Ti", 0.377, 0.2386, 0.6201], ["Ti", 0.8479, 0.4678, 0.6114], ["Ti", 0.4123, 0.3756, 0.5057], ["O", 0.596, 0.6796, 0.9761], ["Ti", 0.6282, 0.1604, 0.514], ["O", 0.7177, 0.8794, 0.846], ["O", 0.8506, 0.5488, 0.5005], ["O", 0.5305, 0.2103, 0.9574], ["O", 0.0975, 0.5926, 0.462], ["Ti", 0.8414, 0.0129, 0.68], ["O", 0.0551, 0.1045, 0.6182], ["O", 0.5407, 0.5899, 0.8436], ["O", 0.4517, 0.3616, 0.8881], ["O", 0.4163, 0.6735, 0.9176], ["O", 0.3864, 0.8268, 0.9773], ["O", 0.0798, 0.156, 0.5441], ["O", 0.2936, 0.4287, 0.5376], ["Ti", 0.8848, 0.6698, 0.6802], ["Y", 0.9023, 0.1481, 0.576], ["O", 0.2351, 0.7401, 0.8794], ["O", 0.6585, 0.3595, 0.8378], ["O", 0.8426, 0.0315, 0.742], ["O", 0.3908, 0.9791, 0.4596], ["O", 0.9434, 0.7991, 0.542], ["O", 0.8962, 0.2952, 0.8954], ["O", 0.1985, 0.0035, 0.6872], ["O", 0.4978, 0.2407, 0.5202], ["Ti", 0.119, 0.6402, 0.7555], ["O", 0.4423, 0.3726, 0.7982], ["Ti", 0.3369, 0.9709, 0.6641], ["O", 0.9527, 0.399, 0.9724], ["O", 0.128, 0.0602, 0.4513], ["O", 0.2633, 0.0096, 0.5355], ["Ti", 0.1773, 0.0717, 0.5828], ["O", 0.6066, 0.9805, 0.7753], ["O", 0.6831, 0.9621, 0.6936], ["O", 0.9385, 0.8925, 0.6819], ["O", 0.3659, 0.3635, 0.9759], ["O", 0.4957, 0.6963, 0.7104], ["O", 0.6904, 0.6824, 0.8999], ["O", 0.6251, 0.0978, 0.458], ["O", 0.6213, 0.745, 0.7874], ["O", 0.2039, 0.8404, 0.489], ["O", 0.5178, 0.7984, 0.8684], ["O", 0.8824, 0.844, 0.9756], ["Ti", 0.7668, 0.4508, 0.4743], ["Y", 0.0323, 0.5742, 0.5308], ["Ti", 0.662, 0.7104, 0.8461], ["Ti", 0.8898, 0.4378, 0.9248], ["O", 0.952, 0.8965, 0.8145], ["O", 0.2923, 0.9738, 0.8618], ["Ti", 0.9847, 0.042, 0.8301], ["O", 0.2651, 0.2433, 0.4899], ["O", 0.3981, 0.486, 0.6906], ["O", 0.2013, 0.6726, 0.5475], ["Ti", 0.2255, 0.1576, 0.7806], ["Ti", 0.1715, 0.2939, 0.5325], ["O", 0.642, 0.9042, 0.9319], ["Ti", 0.9456, 0.5881, 0.8383], ["Y", 0.1173, 0.1884, 0.6734], ["O", 0.6378, 0.398, 0.6824], ["O", 0.0761, 0.6575, 0.8099], ["Y", 0.6123, 0.7918, 0.6656], ["O", 0.5297, 0.1597, 0.6246], ["O", 0.8706, 0.4104, 0.4357], ["O", 0.5014, 0.6259, 0.6345], ["Y", 0.8293, 0.2949, 0.8299], ["O", 0.5759, 0.0641, 0.8674], ["O", 0.0506, 0.4984, 0.5991], ["O", 0.8109, 0.6716, 0.8248], ["Ti", 0.2145, 0.0374, 0.9013], ["Ti", 0.5631, 0.6542, 0.4948], ["O", 0.9523, 0.5559, 0.8923], ["Ti", 0.5212, 0.4256, 0.8426], ["O", 0.4252, 0.695, 0.4773], ["Ti", 0.6339, 0.0713, 0.5997], ["Ti", 0.3811, 0.6764, 0.8554], ["O", 0.3813, 0.8155, 0.5667], ["O", 0.1322, 0.0347, 0.806]]}, "definitions": "The barrier for holes is the channel's valence edge less the insulator's, and that for electrons is the insulator's conduction edge less the channel's. By our own rule, the glass's valence edge passes over one filled level for every 20 anions, which in oxides usually puts it 0.2 to 0.7 eV under the highest, and with nitrogen can put it further. Its conduction edge passes over up to as many empty levels that are spread over fewer than ten atoms.", "run_times": ["r²SCAN and HSE06 on the channel's crystal in our DFT code (8 atoms): 85 s on 16 vCPUs (Intel Xeon).", "melt, quench and vibrations of the glass with PET-MAD, 6 runs (116 atoms): 1,840 to 1,941 s each on 4 vCPUs (AMD EPYC).", "r²SCAN relaxation of the glass in our DFT code, 6 runs (116 atoms): 172 to 366 s each on 16 vCPUs (AMD EPYC).", "levels of the glass in our DFT code, once with HSE06 and twice with dielectric-dependent PBE0, 6 runs (116 atoms): 298 to 775 s each on 16 vCPUs (AMD EPYC, Intel Xeon).", "melt and quench of the insulator on the channel with PET-MAD, 10 runs (245 atoms): 1,156 to 2,192 s each on 16 vCPUs (AMD EPYC).", "r²SCAN relaxation of the stack in our DFT code, 10 runs (245 atoms): 227 to 629 s each on 16 vCPUs (AMD EPYC, Intel Xeon)."]}